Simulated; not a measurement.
{"formula": "Co2Te3O8", "space_group": "C2/c", "property": "electric field gradients and quadrupole couplings", "method": {"name": "r²SCAN+U (U = 2.3 eV on Co)", "program": "dft", "known_error": "In our tests on 74 crystals, none a known magnet or with a U, 83 quadrupole couplings lay typically 10% from the measured ones, but small ones can be far off, and in four salts with nearly degenerate d orbitals Fe's Mössbauer splittings were mostly 1.6 to 3 times too large."}, "notes": ["The gradients are for atoms at rest. Vzz is the tensor's principal value of largest size. A coupling is the size of eQVzz/h, for the isotope's tabulated quadrupole moment Q (Stone, IAEA, INDC(NDS)-0833, 2021). A site's number counts its element's sites in the structure's order.", "Spin–orbit coupling is left out, which can move the gradients at and beside Te. In our tests it moved some heavy elements' by next to nothing, and Bi's in Bi₂Se₃ by over half.", "The gradients are those of the magnetic state, whose order, uneven filling of the orbitals or slight distortion can give a site a gradient or an asymmetry that the structure's symmetry forbids. Where it makes a site's atoms differ, the largest is given. An NQR line leaves out the hyperfine field of that order, which would split it.", "The remaining notes are on the crystal's structure and ground state.", "In our tests on oxides, the gap in r²SCAN with a U missed measured ones by 0.5 eV on average, and was about as often too wide as too narrow.", "r²SCAN+U can choose the wrong magnetic order, or give one to a crystal that really has none."], "caution": "Some of these results are doubtful; see the notes after them.", "values": {"sites": {"Co": {"Vzz_1e21_V_per_m2": -7.07, "asymmetry": 0.66, "Vzz_axis": "at 38° to its shortest bond (to O)", "isotope": "59Co", "quadrupole_coupling_size_MHz": 71.8, "highest_NQR_line_MHz": 14.7}, "Te1": {"Vzz_1e21_V_per_m2": -52.9, "asymmetry": 0.67}, "Te2": {"Vzz_1e21_V_per_m2": -50.3, "asymmetry": 0.29}, "O1": {"Vzz_1e21_V_per_m2": 11.7, "asymmetry": 0.06, "isotope": "17O", "quadrupole_coupling_size_MHz": 7.21, "highest_NQR_line_MHz": 2.16}, "O2": {"Vzz_1e21_V_per_m2": 9.4, "asymmetry": 0.85, "isotope": "17O", "quadrupole_coupling_size_MHz": 5.82, "highest_NQR_line_MHz": 1.58}, "O3": {"Vzz_1e21_V_per_m2": 10.1, "asymmetry": 0.57, "isotope": "17O", "quadrupole_coupling_size_MHz": 6.26, "highest_NQR_line_MHz": 1.78}, "O4": {"Vzz_1e21_V_per_m2": 9.47, "asymmetry": 0.45, "isotope": "17O", "quadrupole_coupling_size_MHz": 5.86, "highest_NQR_line_MHz": 1.7}}}, "structure": {"cell": {"a": 12.778, "b": 5.213, "c": 11.626, "beta": 98.92}, "sites": [["Co", "8f", 0.2288, 0.2006, 0.3514], ["Te", "4e", 0, 0.8488, 0.25], ["Te", "8f", 0.1359, 0.1945, 0.0552], ["O", "8f", 0.0793, 0.0737, 0.3559], ["O", "8f", 0.1138, 0.1198, 0.6393], ["O", "8f", 0.1976, 0.3694, 0.1909], ["O", "8f", 0.239, 0.4898, 0.9713]], "relaxed_in": "r²SCAN+U (U = 2.3 eV on Co)", "starting_structure": "a calculated one from the Materials Project"}, "ground_state": {"method": "r²SCAN+U", "program": "dft", "energy_above_hull_meV_per_atom": 0, "magnetic_order": "antiferromagnetic"}, "notes_on_the_results": {"notes": ["By Löwdin's projections, Co's d orbitals hold 7.22 electrons, and dxy + dx²−y² − (dxz + dyz)/2 − dz² is −0.25, with z along the axis of Vzz. These counts move charge from anions to cations, so they compare only between sites with like neighbours, and to about 0.03 electron. A positive imbalance makes Vzz more positive, but uneven p orbitals, which aren't counted, often outweigh it.", "Where the asymmetry is near 1, Vzz's sign and axis say little.", "The remaining notes are on the crystal's structure and ground state.", "The electrons with a U may settle in several states, and this is the lowest that a search found in this cell."]}, "run_times": {"this_property": ["r²SCAN+U single point with electric field gradients (52 atoms, 60 k-points, spin-polarised): 80 s on 16 vCPUs (AMD EPYC).", "r²SCAN+U single point (52 atoms, 60 k-points, spin-polarised): 2.0 min on 16 vCPUs (AMD EPYC).", "Together these used 53 vCPU-minutes."]}}